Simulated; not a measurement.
{"formula": "NaLuS2", "space_group": "R-3m", "property": "the band gap in LAK, TASK, mTASK or HLE17, semilocal stand-ins for a hybrid", "method": {"name": "a meta-GGA made for gaps, starting from the crystal as relaxed in r²SCAN", "program": "VASP 6.6.1", "settings": {"functional": "LAK"}, "run_in": "LAK", "in_general": "Each meta-GGA is self-consistent on the ground state's structure and magnetic order, without spin–orbit coupling. Against measured gaps, our mean signed errors for s–p semiconductors and for insulators over 4.5 eV were: TASK +0.1 and −0.5 eV, mTASK +0.4 and +0.5, LAK −0.2 and −2.4, HLE17 −0.3 and −1.7, and r²SCAN −0.6 and −2.5. All were low for oxides with empty d shells, and TASK averaged −0.7 in oxides and fluorides. VASP gives the levels, and our own scripts find the band edges. Any check in GPAW calls Libxc through a wrapper of our own for LAK and HLE17, and makes some of its PAW files afresh."}, "values": {"band_gap_in_LAK_in_eV": 2.99, "excess_of_the_least_direct_gap_over_the_band_gap_in_LAK_in_eV": 0.96}, "structure": {"cell": {"a": 3.886, "c": 19.825}, "sites": [["Na", "3a", 0, 0, 0], ["Lu", "3b", 0, 0, 0.5], ["S", "6c", 0, 0, 0.2414]], "relaxed_in": "r²SCAN", "starting_structure": "a measured one from the Crystallography Open Database"}, "notes_on_the_results": {"notes": ["Band gap in LAK, by VASP, on the structure that r²SCAN gave: 2.99 eV, indirect, from Γ to the zone-boundary point k = (0, 0.5, 1). The least direct gap is 3.95 eV, at the zone-boundary point k = (0, 0.5, 1). Here k is in the reciprocal axes of the conventional cell.", "Band gap in r²SCAN itself, by our DFT code in the ground state: 2.68 eV, indirect, from Γ to the zone-boundary point k = (0, 0.5, 1)."]}, "run_times": {"this_calculation": ["VASP, LAK ground state and band-edge search (4 atoms, 108 k-points): 49 s on 16 vCPUs (Intel Xeon)."]}}